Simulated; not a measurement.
{"formula": "Sc2FeZn3", "space_group": "R-3m", "property": "plasma frequency and Fermi velocity", "method": {"name": "r²SCAN", "program": "The DFT code and BoltzTraP2 26.3.1", "known_error": "In our tests on 28 metals, its plasma frequencies missed the measured ones by 13% in the median and were mostly too high, most of all in the magnets Fe and FeSn, at 1.7 and 2.6 times the measured."}, "notes": ["BoltzTraP2 interpolated the bands from 580 irreducible k-points. The sums over the Fermi surface are at 300 K, without spin–orbit coupling. The plasma frequency is Drude's, unscreened. All electrons are taken to have one mean free path λ, which isn't calculated. Correlations that make electrons heavier are left out.", "These are the figures of the magnetic order that is given, and can change much with that order.", "The remaining notes are on the crystal's structure and ground state.", "r²SCAN puts the magnetic metals Cr, Fe and Co too low in energy beside many of their compounds, so one that has been made can seem unstable, most of all where that element is among its competing phases.", "r²SCAN can give a metal moments that are too large, or that the real one lacks, and can choose the wrong order."], "values": {"plasma_frequency_eV": 3.99, "rms_fermi_velocity_1e5_m_per_s": 3.94, "resistivity_times_mean_free_path_1e-16_ohm_m2": 13.7, "lowest_plasma_frequency_eV": 3.68, "highest_plasma_frequency_eV": 4.13, "resistivity_times_mean_free_path_along_best_axis_1e-16_ohm_m2": 12.7, "resistivity_times_mean_free_path_along_worst_axis_1e-16_ohm_m2": 16.1, "spin_polarisation_of_current_percent": 47}, "structure": {"cell": {"a": 5.152, "c": 12.692}, "sites": [["Sc", "6c", 0, 0, 0.3731], ["Fe", "3a", 0, 0, 0], ["Zn", "9d", 0.5, 0, 0.5]], "relaxed_in": "r²SCAN", "starting_structure": "a calculated one from the Alexandria database"}, "ground_state": {"method": "r²SCAN", "program": "dft", "energy_above_hull_meV_per_atom": 66, "magnetic_order": "ferromagnetic"}, "notes_on_the_results": {"notes": ["The plasma frequency is 4.13 eV in the ab plane and 3.68 along c, with a root mean square of 3.99.", "The resistivity times λ is 12.7 × 10⁻¹⁶ Ω m² in the ab plane and 16.1 along c, with a harmonic mean of 13.7.", "The mean plasma frequency is 3.42 eV for the majority spin and 2.05 eV for the minority spin, which add in squares. In these sums the two spins have 0.28 and 0.36 states per eV and atom, with root-mean-square velocities of 5.11 and 2.70 × 10⁵ m/s. With one relaxation time, the current's spin polarisation is 47%, in favour of the majority spin."]}, "run_times": {"this_property": ["r²SCAN single point with band energies, 5 runs (6 atoms, 1,024 k-points, spin-polarised): from 9 s (bands at 231 k-points) to 36 s (bands at 320 k-points) on 16 vCPUs, summing to 99 s.", "BoltzTraP2, band interpolation and Boltzmann transport, 3 runs (6 atoms, 12 bands): from 10 s (85 irreducible k-points) to 12 s (580 irreducible k-points) on 4 vCPUs (Intel Xeon), summing to 33 s.", "Together these used 29 vCPU-minutes."]}}